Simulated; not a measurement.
{"formula": "PuOs4P12", "space_group": "Im-3", "property": "Bader charges", "method": {"name": "r²SCAN, with Bader's analysis of the density", "program": "our DFT code", "known_error": "In our tests on over 100 crystals, our DFT code's and VASP's mean charges of an element differed by 0.01 e in the median, and by about 0.3 e at most, in perchlorates, where our DFT code's match a calculation with all the electrons."}, "notes": ["A Bader charge is not an oxidation state: in a salt it's usually smaller, and in an alloy it also counts how the atoms share the space.", "Our own script averages the atoms' charges, and gives any maximum of the density on a bond between two like atoms of a non-metal or metalloid to those atoms.", "Electrons between the atoms, as in an electride, count as an atom's unless the density has a maximum there.", "The values leave out spin–orbit coupling.", "The remaining notes are on the crystal's structure and ground state.", "A partly filled 5f shell has several states in r²SCAN, and a calculation can end in one that is up to 0.1 eV per atom above the lowest, with another gap and another ranking of the magnetic orders. In our tests, r²SCAN's volumes for metals with moments on plutonium ran from 6% too small to 10% too large.", "The ground state's moments on plutonium are the spins alone, without the orbital moments that spin–orbit coupling brings. The real moments on plutonium, and their order, may be quite different, and in many such metals they vanish.", "DFT can miss strong correlation in the 5f bands of plutonium, so the real states at the Fermi level may be quite different.", "r²SCAN can give a metal moments that are too large, or that the real one lacks, and can choose the wrong order."], "values": {"mean_charges_e": {"Pu": 1.67, "Os": 0.04, "P": -0.15}, "mean_basin_volumes_Å3": {"Pu": 19.0, "Os": 16.3, "P": 15.0}}, "structure": {"cell": {"a": 8.082}, "sites": [["Pu", "2a", 0, 0, 0], ["Os", "8c", 0.25, 0.25, 0.25], ["P", "24g", 0, 0.1428, 0.3554]], "relaxed_in": "r²SCAN", "starting_structure": "a calculated one from the Alexandria database"}, "ground_state": {"method": "r²SCAN", "program": "our DFT code", "energy_above_hull_meV_per_atom": 0, "magnetic_order": "ferromagnetic", "kind_of_order_is_decided_in_this_method": false}, "notes_on_the_results": {"notes": ["The remaining notes are on the crystal's structure and ground state.", "Spin–orbit coupling takes the ground state's density of states at the Fermi level from 0.15 to 0.12 per eV per atom."]}, "run_times": {"this_property": ["Our DFT code, r²SCAN single point with Bader charges (34 atoms, 180 k-points, spin-polarised): 5.0 min on 16 vCPUs (Intel Xeon)."]}}